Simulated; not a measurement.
{"formula": "TlZnBe3F9", "space_group": "P-6c2", "property": "spin–orbit splittings at the band edges", "method": {"name": "r²SCAN with spin–orbit coupling", "program": "dft", "known_error": "In our tests on 11 semiconductors with no atom heavier than tellurium, r²SCAN's split-off energies were typically 5% under the measured ones (in Carrier and Wei, arXiv:cond-mat/0403409), while its gaps are usually too narrow, and its spin splittings have had only one test against measurement (Sakano et al., arXiv:1205.3005)."}, "notes": ["The bands, and so the gap, were made self-consistent with spin–orbit coupling, with no atom moved.", "The remaining notes are on the crystal's structure and ground state.", "Without spin–orbit coupling, the gap in r²SCAN of a halide of Tl or Pb is typically about 10% too narrow.", "With spin–orbit coupling a gap in r²SCAN is usually too narrow, so it needn't be nearer the real one than the gap without."], "structure": {"cell": {"a": 6.674, "c": 9.661}, "sites": [["Tl", "2a", 0, 0, 0], ["Zn", "2c", "1/3", "2/3", 0], ["Be", "6k", 0.4549, 0.057, 0.25], ["F", "6k", 0.4259, 0.2782, 0.25], ["F", "12l", 0.0818, 0.4203, 0.119]], "relaxed_in": "r²SCAN", "starting_structure": "a guess, made by putting other elements into another crystal's structure, and relaxing or resizing it with learned potentials"}, "values": {"r²SCAN_gap_without_the_coupling_eV": 5.64, "r²SCAN_gap_with_the_coupling_eV": 5.37, "valence_top_at": "K", "conduction_bottom_at": "Γ", "valence_spin_splitting_meV": 6, "conduction_spin_splitting_meV": 0, "conduction_spin_splitting_coefficient_α_eV_Å": "under 0.05"}, "ground_state": {"method": "r²SCAN", "program": "dft", "energy_above_hull_meV_per_atom": 0, "magnetic_order": "none"}, "notes_on_the_results": {"notes": ["Without the coupling, neither edge is a threefold level that lies clear of the other bands, so no split-off energy is given.", "Spins at the valence edge: the band's two branches lie 5.7 meV apart. The edge is a valley away from the k-points at which time reversal makes them meet, so it has no linear coefficient.", "Spins at the conduction edge: the band's two branches lie within 1 meV of each other. Near Γ they have no splitting that is linear in k, or one with a coefficient under 0.05 eV Å."]}, "run_times": {"this_property": ["r²SCAN+SOC single point with band energies (28 atoms, 48 k-points, with a search for the band edges over many further k-points): 42 s on 16 vCPUs (AMD EPYC)."]}}